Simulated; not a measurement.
{"formula": "La2RhAl3", "space_group": "R-3m", "property": "Bader charges", "method": {"name": "r²SCAN, with Bader's analysis of the density", "program": "our DFT code", "known_error": "In our tests on over 100 crystals, our DFT code's and VASP's mean charges of an element differed by 0.01 e in the median, and by about 0.3 e at most, in perchlorates, where our DFT code's match a calculation with all the electrons."}, "notes": ["A Bader charge is not an oxidation state: in a salt it's usually smaller, and in an alloy it also counts how the atoms share the space.", "Our own script averages the atoms' charges, and gives any maximum of the density on a bond between two like atoms of a non-metal or metalloid to those atoms.", "Electrons between the atoms, as in an electride, count as an atom's unless the density has a maximum there."], "values": {"mean_charges_e": {"La": 1.14, "Rh": -1.84, "Al": -0.14}, "mean_basin_volumes_Å3": {"La": 22.2, "Rh": 26.2, "Al": 18.2}}, "structure": {"cell": {"a": 5.629, "c": 13.7}, "sites": [["La", "6c", 0, 0, 0.3746], ["Rh", "3a", 0, 0, 0], ["Al", "9d", 0.5, 0, 0.5]], "relaxed_in": "r²SCAN", "starting_structure": "a calculated one from the Alexandria database"}, "ground_state": {"method": "r²SCAN", "program": "our DFT code", "energy_above_hull_meV_per_atom": 54, "magnetic_order": "none"}, "notes_on_the_results": {"notes": ["The remaining notes are on the crystal's structure and ground state.", "Another structure of this formula, one from Alexandria in space group P6_3/mmc, lies 26 meV per atom below the crystal."]}, "run_times": {"this_property": ["Our DFT code, r²SCAN single point with Bader charges (6 atoms, 9×9×9 k-mesh): 19 s on 4 vCPUs (Intel Xeon)."]}}